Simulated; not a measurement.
{"formula": "Ca4AuBi", "space_group": "P2_1/m", "property": "band gap", "method": {"name": "HSE06, without phonons or spin–orbit coupling, but for the values that name the coupling", "program": "dft", "known_error": "In our tests HSE06 closed several narrow gaps, of up to 0.3 eV, and an optical one of 0.75 eV. A zero can also be false where the real crystal has a lower symmetry."}, "caution": "The crystal's structure or ground state is in some doubt; see the notes after the results.", "values": {"band_gap_eV": 0.0, "band_gap_with_spin_orbit_eV": 0.0}, "structure": {"cell": {"a": 5.722, "b": 7.286, "c": 8.977, "beta": 98.07}, "sites": [["Ca", "2e", 0.1469, 0.25, 0.0644], ["Ca", "2e", 0.7946, 0.25, 0.6329], ["Ca", "4f", 0.3371, 0.5088, 0.756], ["Au", "2e", 0.6394, 0.25, 0.9562], ["Bi", "2e", 0.2405, 0.25, 0.4309]], "relaxed_in": "r²SCAN", "starting_structure": "a calculated one from the Alexandria database"}, "ground_state": {"method": "r²SCAN", "program": "dft", "energy_above_hull_meV_per_atom": 89, "band_gap_eV": 0.0, "band_gap_with_spin_orbit_eV": 0.0, "magnetic_order": "none"}, "notes_on_the_results": {"notes": ["When HSE06 is made self-consistent with spin–orbit coupling, there is still no gap.", "The remaining notes are on the crystal's structure and ground state.", "Started from a learned potential's guess instead, DFT relaxes the crystal into another form, with space group P2_1/m and 32.78 Å³ per atom, which is 15 meV per atom lower, and which the energy above the hull doesn't count."]}, "run_times": {"this_property": ["HSE06 single point with band energies (12 atoms, 40 k-points, bands at 13 k-points): 62 s on 16 vCPUs (Intel Xeon).", "r²SCAN+SOC single point with band energies (12 atoms, 90 k-points, with a search for the band edges over many further k-points): 91 s on 16 vCPUs (Intel Xeon).", "HSE06+SOC single point with band energies (12 atoms, 40 k-points, bands at 5 k-points): 4.6 min on 32 vCPUs (Intel Xeon).", "Together these used 3.1 vCPU-hours."]}}